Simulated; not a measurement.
{"formula": "CaCuO2", "space_group": "C2/m", "property": "orbital make-up of the electronic states", "method": {"name": "r²SCAN+U (U = 3 eV on Cu), with Löwdin's projections of the states", "program": "our DFT code", "known_error": "In our tests on eleven compounds of Cr to Ni, VASP's U, which acts on other orbitals than our DFT code's, gave the d states 1 to 9 points more of the valence edge, in one made the lowest empty state another band's, and moved the d states' centre up by up to 0.4 eV and the anion's p down by up to 0.6 in the five where those were compared, while another choice of orbitals often changes a share by 10 to 60% of itself."}, "notes": ["Our DFT code projects the states on free atoms' orbitals, made orthogonal by Löwdin's method, and our own script averages over energy, so counts and shares are approximate.", "A shell's centre is the mean energy of the middle 80% of its filled states, over all its element's atoms, and its marks are the means around their 10% and 90% points. Its count includes its share of the bonds, so a formally empty shell has one too.", "What a shell has below the lowest energy that is counted, as in the 2s bands of N, O and F, is left out, so its count can be short.", "Energies are from the valence-band top, and states are counted down to −12 eV. A shell may have gaps between its marks, so its centre is a mean and needn't be a level. Weight in a distant band can pull a mark far out, and the centre too.", "The U lowers the filled states of the shell that it acts on and raises the empty ones, so these figures depend on its size.", "The shares of the highest filled and the lowest empty state are means over any states that are degenerate with them. Those within 0.3 eV can differ, since a flatter band nearby can outweigh that state.", "The rest of the states lies in shells that aren't named, such as most elements' outer s, or in no orbital, as between the atoms. Most metals' empty p shells aren't projected on, so their neighbours' counts and shares take in part of that weight.", "The empty d shell of Ca is projected on for the shares, and not for the counts.", "The d shell of Ca is wide enough to take in part of the neighbours' states, so its weight in the filled states can be too high.", "The remaining notes are on the crystal's structure and ground state.", "In our tests on ten oxides and oxychlorides of divalent Cu, the gap in r²SCAN with a U missed measured ones by 0.4 eV on average, and was from 1.0 too narrow to 0.4 too wide.", "r²SCAN+U can choose the wrong magnetic order, or give one to a crystal that really has none."], "caution": "The crystal's structure or ground state is in some doubt; see the notes after the results.", "structure": {"cell": {"a": 6.308, "b": 2.993, "c": 6.038, "beta": 121.58}, "sites": [["Ca", "2a", 0, 0, 0], ["Cu", "2c", 0, 0, 0.5], ["O", "4i", 0.4425, 0, 0.2562]], "relaxed_in": "r²SCAN+U (U = 3 eV on Cu)", "starting_structure": "a calculated one from the Alexandria database"}, "values": {"filled_shells": {"Cu 3d": {"electrons_per_atom": 9.2, "centre_eV": -3.62, "lower_mark_eV": -5.4, "upper_mark_eV": -1.7}, "O 2p": {"electrons_per_atom": 5.3, "centre_eV": -2.47, "lower_mark_eV": -4.8, "upper_mark_eV": -0.8}}, "shares_within_0.3_eV_of_the_valence_band_top_percent": {"O 2p": 74, "Cu 3d": 20, "Ca 3d": 3, "the rest": 2}, "shares_within_0.3_eV_of_the_conduction_band_bottom_percent": {"Cu 3d": 61, "O 2p": 30, "Ca 3d": 3, "the rest": 6}, "shares_of_the_highest_filled_state_percent": {"O 2p": 76, "Cu 3d": 20, "Ca 3d": 3, "the rest": 1}, "shares_of_the_lowest_empty_state_percent": {"Cu 3d": 63, "O 2p": 28, "Ca 3d": 2, "the rest": 7}}, "ground_state": {"method": "r²SCAN+U", "program": "our DFT code", "energy_above_hull_meV_per_atom": 47, "magnetic_order": "antiferromagnetic"}, "notes_on_the_results": {"notes": ["The remaining notes are on the crystal's structure and ground state.", "Another structure of this formula, one from the Materials Project in space group P4/mmm, lies 34 meV per atom below the crystal.", "The electrons with a U may settle in several states, and this is the lowest that a search found in this cell."]}, "run_times": {"this_property": ["Our DFT code, r²SCAN+U single point with density of states, 2 runs (8 atoms, 243 k-points, 2,400-point k-mesh for the density of states, spin-polarised): 25 s each on 16 vCPUs (Intel Xeon).", "Of these, the runs added for the analysis of the shells (methods run: r²SCAN+U) used 6.7 vCPU-minutes.", "Of these, the runs added for the analysis of the band edges (methods run: r²SCAN+U) used 6.7 vCPU-minutes.", "A calculation may also rest on runs that weren't added for it."]}}